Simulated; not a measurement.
{"series": "the step X–H + H in a bond of the channel → bare X + H₂, in a cell of charge +1 (X is the site's own atom), at the dangling bonds in a stack of HfO₂/SiO₂ on Si₀.₅Ge₀.₅(001)", "what_changes": "the site", "about": "These values are gathered from the members' own records, and the series may have further members that aren't given here. A pair of members is compared in the methods that have both. The methods disagree on it if two put it in opposite orders, each by more than any stated margin, and it's otherwise too close to tell if one is within that margin. Signs are counted likewise. A percentage is null where the mean size is within the margin. Agreement between methods doesn't show that they're right.", "quantities": [{"quantity": "the barrier from the start, in eV", "methods_and_checks": ["Plane-wave PAW DFT, with waves that fade out about a cutoff of 510 eV and end at 561, the one k-point (¼, ¼, ¼) and 0.01 eV of Gaussian smearing. A learned potential proposed each route, and r²SCAN and HSE06 each relaxed its ends and its elastic band, unless a member's note says otherwise. The other hybrids are single points on HSE06's path, and the other functionals on r²SCAN's. Each member has its own lowest route, so the partner atoms can differ, as well as what the series changes. A route has a start and an end. Each is this route's own local minimum, with the reactants or the products side by side, and their lowest form can lie well under it. A site alone was relaxed once from the clean stack's structure, with no search for lower forms. Against 10 measured activation energies of H₂'s reaction with dangling bonds and of the H's loss, with zero-point terms, HSE06 was 0.35 eV off on average (16% of their size). That missed our marks, but beat predicting no change between like cases. The others' mean misses were: HISS 0.36 eV (17%), r²SCAN 0.39 eV (18%). At the Si and Ge of a channel, its barriers counted from H₂ in the gas were on average 0.33 eV too low (21%), and its energies to free an H atom 0.48 eV too high (18%). Some of the measured barriers count from H₂ dissolved in the oxide, which could move that first error by 0.1 eV (6%) either way. Those are all in Si, SiGe, SiC or SiO₂, and no other material's, passivant's or step's energy was checked. For HfO₂/SiO₂ on Si₀.₅Ge₀.₅(001), the HSE06 barrier for holes from amorphous HfO₂ into amorphous SiO₂, as a mean over its interfaces, is 0.54 eV (53%) under the median of 2 laboratories' measurements. For HfO₂/SiO₂ on Si₀.₅Ge₀.₅(001), the HSE06 barrier for electrons from Si₀.₅Ge₀.₅ into amorphous SiO₂, as a mean over its interfaces, is 0.75 eV (24%) under one laboratory's measurement. "], "members": [{"member": "a dangling bond on Si, backed by one Ge, one O and one Si, at H102, 0.7 Å into the Si₀.₅Ge₀.₅ from interface 1, the upper (001) face of Si₀.₅Ge₀.₅ under SiO₂", "HSE06": 0.82, "HISS": 0.96, "r²SCAN": 0.79}, {"member": "a dangling bond on Si, backed by one Ge, one O and one Si, at H114, 0.4 Å into the Si₀.₅Ge₀.₅ from interface 4, the lower (001) face of Si₀.₅Ge₀.₅ under SiO₂", "HSE06": 1.22, "HISS": 1.37, "r²SCAN": 1.19}, {"member": "a dangling bond on Si, backed by two Si and one Ge, at H116, 0.6 Å into the Si₀.₅Ge₀.₅ from interface 4, the lower (001) face of Si₀.₅Ge₀.₅ under SiO₂", "HSE06": 0.73, "HISS": 0.86, "r²SCAN": 0.72}], "agreement": {"margin": 0.05, "all methods": {"on_each_member's_sign": {"agree": 3, "disagree": 0}, "on_each_pair's_order": {"agree": 3, "disagree": 0}}, "HISS against HSE06": {"on_each_member's_sign": {"agree": 3, "disagree": 0}, "on_each_pair's_order": {"agree": 3, "disagree": 0}, "mean_difference": 0.14, "mean_absolute_difference_as_percent_of_the_mean_size": 15.2, "mean_absolute_difference_in_changes_between_members_as_percent_of_their_mean_size": 4.1}, "r²SCAN against HSE06": {"on_each_member's_sign": {"agree": 3, "disagree": 0}, "on_each_pair's_order": {"agree": 3, "disagree": 0}, "mean_difference": -0.0233, "mean_absolute_difference_as_percent_of_the_mean_size": 2.5, "mean_absolute_difference_in_changes_between_members_as_percent_of_their_mean_size": 4.1}}}, {"quantity": "the reverse barrier, in eV", "methods_and_checks": ["Plane-wave PAW DFT, with waves that fade out about a cutoff of 510 eV and end at 561, the one k-point (¼, ¼, ¼) and 0.01 eV of Gaussian smearing. A learned potential proposed each route, and r²SCAN and HSE06 each relaxed its ends and its elastic band, unless a member's note says otherwise. The other hybrids are single points on HSE06's path, and the other functionals on r²SCAN's. Each member has its own lowest route, so the partner atoms can differ, as well as what the series changes. A route has a start and an end. Each is this route's own local minimum, with the reactants or the products side by side, and their lowest form can lie well under it. A site alone was relaxed once from the clean stack's structure, with no search for lower forms. Against 10 measured activation energies of H₂'s reaction with dangling bonds and of the H's loss, with zero-point terms, HSE06 was 0.35 eV off on average (16% of their size). That missed our marks, but beat predicting no change between like cases. The others' mean misses were: HISS 0.36 eV (17%), r²SCAN 0.39 eV (18%). At the Si and Ge of a channel, its barriers counted from H₂ in the gas were on average 0.33 eV too low (21%), and its energies to free an H atom 0.48 eV too high (18%). Some of the measured barriers count from H₂ dissolved in the oxide, which could move that first error by 0.1 eV (6%) either way. Those are all in Si, SiGe, SiC or SiO₂, and no other material's, passivant's or step's energy was checked. For HfO₂/SiO₂ on Si₀.₅Ge₀.₅(001), the HSE06 barrier for holes from amorphous HfO₂ into amorphous SiO₂, as a mean over its interfaces, is 0.54 eV (53%) under the median of 2 laboratories' measurements. For HfO₂/SiO₂ on Si₀.₅Ge₀.₅(001), the HSE06 barrier for electrons from Si₀.₅Ge₀.₅ into amorphous SiO₂, as a mean over its interfaces, is 0.75 eV (24%) under one laboratory's measurement. "], "members": [{"member": "a dangling bond on Si, backed by one Ge, one O and one Si, at H102, 0.7 Å into the Si₀.₅Ge₀.₅ from interface 1, the upper (001) face of Si₀.₅Ge₀.₅ under SiO₂", "HSE06": 0.73, "HISS": 0.78, "r²SCAN": 0.72}, {"member": "a dangling bond on Si, backed by one Ge, one O and one Si, at H114, 0.4 Å into the Si₀.₅Ge₀.₅ from interface 4, the lower (001) face of Si₀.₅Ge₀.₅ under SiO₂", "HSE06": 0.89, "HISS": 0.96, "r²SCAN": 0.92}, {"member": "a dangling bond on Si, backed by two Si and one Ge, at H116, 0.6 Å into the Si₀.₅Ge₀.₅ from interface 4, the lower (001) face of Si₀.₅Ge₀.₅ under SiO₂", "HSE06": 0.34, "HISS": 0.34, "r²SCAN": 0.52}], "agreement": {"margin": 0.05, "all methods": {"on_each_member's_sign": {"agree": 3, "disagree": 0}, "on_each_pair's_order": {"agree": 3, "disagree": 0}}, "HISS against HSE06": {"on_each_member's_sign": {"agree": 3, "disagree": 0}, "on_each_pair's_order": {"agree": 3, "disagree": 0}, "mean_difference": 0.04, "mean_absolute_difference_as_percent_of_the_mean_size": 6.1, "mean_absolute_difference_in_changes_between_members_as_percent_of_their_mean_size": 12.7}, "r²SCAN against HSE06": {"on_each_member's_sign": {"agree": 3, "disagree": 0}, "on_each_pair's_order": {"agree": 3, "disagree": 0}, "mean_difference": 0.0667, "mean_absolute_difference_as_percent_of_the_mean_size": 11.2, "mean_absolute_difference_in_changes_between_members_as_percent_of_their_mean_size": 34.5}}}, {"quantity": "the reaction energy, in eV", "methods_and_checks": ["Plane-wave PAW DFT, with waves that fade out about a cutoff of 510 eV and end at 561, the one k-point (¼, ¼, ¼) and 0.01 eV of Gaussian smearing. A learned potential proposed each route, and r²SCAN and HSE06 each relaxed its ends and its elastic band, unless a member's note says otherwise. The other hybrids are single points on HSE06's path, and the other functionals on r²SCAN's. Each member has its own lowest route, so the partner atoms can differ, as well as what the series changes. A route has a start and an end. Each is this route's own local minimum, with the reactants or the products side by side, and their lowest form can lie well under it. A site alone was relaxed once from the clean stack's structure, with no search for lower forms. Against 10 measured activation energies of H₂'s reaction with dangling bonds and of the H's loss, with zero-point terms, HSE06 was 0.35 eV off on average (16% of their size). That missed our marks, but beat predicting no change between like cases. The others' mean misses were: HISS 0.36 eV (17%), r²SCAN 0.39 eV (18%). At the Si and Ge of a channel, its barriers counted from H₂ in the gas were on average 0.33 eV too low (21%), and its energies to free an H atom 0.48 eV too high (18%). Some of the measured barriers count from H₂ dissolved in the oxide, which could move that first error by 0.1 eV (6%) either way. Those are all in Si, SiGe, SiC or SiO₂, and no other material's, passivant's or step's energy was checked. For HfO₂/SiO₂ on Si₀.₅Ge₀.₅(001), the HSE06 barrier for holes from amorphous HfO₂ into amorphous SiO₂, as a mean over its interfaces, is 0.54 eV (53%) under the median of 2 laboratories' measurements. For HfO₂/SiO₂ on Si₀.₅Ge₀.₅(001), the HSE06 barrier for electrons from Si₀.₅Ge₀.₅ into amorphous SiO₂, as a mean over its interfaces, is 0.75 eV (24%) under one laboratory's measurement. "], "members": [{"member": "a dangling bond on Si, backed by one Ge, one O and one Si, at H102, 0.7 Å into the Si₀.₅Ge₀.₅ from interface 1, the upper (001) face of Si₀.₅Ge₀.₅ under SiO₂", "HSE06": 0.09, "HISS": 0.18, "r²SCAN": 0.06}, {"member": "a dangling bond on Si, backed by one Ge, one O and one Si, at H114, 0.4 Å into the Si₀.₅Ge₀.₅ from interface 4, the lower (001) face of Si₀.₅Ge₀.₅ under SiO₂", "HSE06": 0.33, "HISS": 0.41, "r²SCAN": 0.27}, {"member": "a dangling bond on Si, backed by two Si and one Ge, at H116, 0.6 Å into the Si₀.₅Ge₀.₅ from interface 4, the lower (001) face of Si₀.₅Ge₀.₅ under SiO₂", "HSE06": 0.39, "HISS": 0.51, "r²SCAN": 0.21}], "agreement": {"margin": 0.05, "all methods": {"on_each_member's_sign": {"agree": 3, "disagree": 0}, "on_each_pair's_order": {"agree": 2, "disagree": 1}}, "HISS against HSE06": {"on_each_member's_sign": {"agree": 3, "disagree": 0}, "on_each_pair's_order": {"agree": 3, "disagree": 0}, "mean_difference": 0.0967, "mean_absolute_difference_as_percent_of_the_mean_size": 35.8, "mean_absolute_difference_in_changes_between_members_as_percent_of_their_mean_size": 13.3}, "r²SCAN against HSE06": {"on_each_member's_sign": {"agree": 3, "disagree": 0}, "on_each_pair's_order": {"agree": 2, "disagree": 1}, "mean_difference": -0.09, "mean_absolute_difference_as_percent_of_the_mean_size": 33.3, "mean_absolute_difference_in_changes_between_members_as_percent_of_their_mean_size": 50.0}}}]}